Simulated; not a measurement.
{"formula": "CuV2O6", "space_group": "C2/c", "property": "dielectric response", "method": {"name": "r²SCAN finite displacements for the vibrations and the Born charges, by forces and Berry phases, and HSE06 perturbation theory for the electronic permittivity, at 0 K, in its magnetic order", "program": "dft", "known_error": "In our tests of this method on magnetic insulators in which HSE06 gave a value, most of them with a U, the electronic permittivity was typically 5% from the measured one (12 crystals, whose mean errors reached 10%), and the static one typically 7% (15, many measured at room temperature, whose mean errors reached 21%)."}, "notes": ["Perturbation theory here doesn't take r²SCAN with spin, so the electronic permittivity is HSE06's, on the same structure.", "The indices and the reflectance, at normal incidence, hold well below the gap and above the vibrations, and the polarisability is by Clausius and Mossotti's relation. A single permittivity is a mean over directions, and the single index and the reflectance follow from the mean electronic permittivity. The principal indices are listed lowest first, and the birefringence is their spread.", "Tensors have x along a and y in the plane of a and b, and a Born tensor is that of the atom at its site's listed position, with a row for each direction of the field. An element's sites are numbered in the structure's order.", "The listed frequencies are harmonic, at Γ and transverse, with each degenerate set given once. Stability away from Γ wasn't calculated.", "The remaining notes are on the crystal's structure and ground state.", "r²SCAN can choose the wrong magnetic order, or give one to a crystal that really has none."], "caution": "Some of these results are doubtful; see the notes after them.", "values": {"static_permittivity": 9.12, "electronic_permittivity": 4.21, "ionic_permittivity": 4.91, "refractive_index": 2.05, "principal_refractive_indices": [2.007, 2.038, 2.109], "birefringence": 0.102, "reflectance_below_the_gap": 0.119, "electronic_polarisability_Å3_per_formula_unit": 14.5, "static_permittivity_tensor": [[7.61, 0, -0.66], [0, 6.71, 0], [-0.66, 0, 13.0]], "electronic_permittivity_tensor": [[4.24, 0, -0.21], [0, 4.15, 0], [-0.21, 0, 4.24]], "born_charges_e": [{"site": "Cu", "mean": 2.48, "tensor": [[3.05, 0, -0.04], [0, 2.58, 0], [0.1, 0, 1.8]]}, {"site": "V", "mean": 4.67, "tensor": [[4.21, 0.77, -0.53], [0.72, 4.09, 0.11], [-0.76, 0.33, 5.71]]}, {"site": "O1", "mean": -1.7, "tensor": [[-3.12, -0.41, -0.62], [-0.99, -0.89, -0.01], [-0.4, -0.06, -1.09]]}, {"site": "O2", "mean": -2.4, "tensor": [[-1.22, -0.63, 1.1], [-0.46, -1.29, 1.41], [1.1, 2.17, -4.69]]}, {"site": "O3", "mean": -1.8, "tensor": [[-1.39, -1.71, 0.08], [-0.95, -3.2, 0.05], [0.02, -0.23, -0.82]]}], "infrared_active_frequencies_cm-1": [91, 127, 132, 164, 177, 209, 217, 227, 241, 294, 329, 339, 358, 366, 393, 441, 484, 584, 649, 830, 841, 890, 938, 948], "permittivity_that_each_adds": [0.11, 0.9, 0.11, 0.16, 0.05, 0.06, 0.02, 0.01, 0.06, 0.26, 0.01, 0.01, 0.03, 0.26, 0.05, 0.16, 0.05, 0.0, 1.67, 0.02, 0.46, 0.4, 0.03, 0.03], "other_optical_frequencies_cm-1": [68, 96, 98, 107, 128, 137, 149, 182, 206, 231, 245, 290, 291, 326, 333, 373, 373, 401, 422, 535, 590, 659, 788, 862, 883, 935, 958], "highest_polar_longitudinal_frequency_cm-1": 1033}, "structure": {"cell": {"a": 9.654, "b": 8.592, "c": 5.924, "beta": 107.25}, "sites": [["Cu", "4e", 0, 0.0782, 0.25], ["V", "8f", 0.1986, 0.4095, 0.2288], ["O", "8f", 0.1202, 0.0854, 0.6804], ["O", "8f", 0.1369, 0.4879, 0.9398], ["O", "8f", 0.1433, 0.2269, 0.2258]], "relaxed_in": "r²SCAN", "starting_structure": "a calculated one from the Alexandria database"}, "ground_state": {"method": "r²SCAN", "program": "dft", "energy_above_hull_meV_per_atom": 7, "magnetic_order": "antiferromagnetic"}, "notes_on_the_results": {"notes": ["Of the 4.91 that the ions add to the mean permittivity, 1.67 comes from the vibration at 649 cm⁻¹ (kinetic energy 80% O and 20% V), 0.90 from that at 127 cm⁻¹ (51% O and 44% Cu) and 0.46 from that at 841 cm⁻¹ (69% O and 31% V). The lowest vibration that adds 0.1 or more is at 91 cm⁻¹ (48% O, 39% Cu and 13% V), and adds 0.11. The polar vibrations' mean frequency, weighted by what each adds and taken over inverse squares, is 225 cm⁻¹.", "The lowest optical vibration's kinetic energy is 57% O, 25% V and 18% Cu, and the highest one's 82% O and 18% V.", "Where the gap without exact exchange is narrow or closed, as it is here, HSE06's electronic permittivity can be far off.", "The structure's symmetry forbids piezoelectricity.", "For comparison, the crystal was relaxed again and calculated wholly in PBEsol, with a U of 7 eV on Cu and 2.4 eV on V. Its volume there is 1.2% larger. Its gap on the k-mesh is then 1.95 eV. That gives a mean electronic permittivity of 4.88 and a static one of 10.4, with the lowest vibration at 58 cm⁻¹. That relaxation, and any run in PBEsol with phonons or Berry phases, count in this record's times, but not in its values.", "The remaining notes are on the crystal's structure and ground state.", "The crystal lies 7 meV per atom above another structure of this formula, one from the Materials Project in space group P-1.", "Without a U, the gap in r²SCAN of a compound with moments on an open d shell can be several times too narrow."]}, "run_times": {"this_property": ["r²SCAN finite-difference Γ-point phonons with their ground state (18 atoms, 96 k-points, spin-polarised): 12 min on 16 vCPUs (Intel Xeon).", "r²SCAN single point with Berry-phase polarisation, 28 runs (18 atoms, 252 k-points, spin-polarised): 27 s to 2.6 min each on 16 vCPUs, summing to 33 min.", "HSE06 single point (18 atoms, 40 k-points, spin-polarised): 87 s on 16 vCPUs (Intel Xeon).", "HSE06 DFPT permittivity and Born charges with their ground state (18 atoms, 40 k-points, further k-points of its own for the field's response, spin-polarised): 5.6 min on 32 vCPUs (Intel Xeon).", "PBEsol+U single point, 4 runs (18 atoms, spin-polarised): from 15 s to 22 s (both of those: 30 k-points, light settings) on 4 vCPUs (AMD EPYC), summing to 77 s.", "PBEsol+U single point (18 atoms, 180 k-points, spin-polarised): 24 s on 16 vCPUs (AMD EPYC).", "PBEsol+U search for the lowest filling of the orbitals, 2 runs (18 atoms, 12 k-points, spin-polarised, light settings): 11 to 24 s each on 4 vCPUs (AMD EPYC).", "PBEsol+U relaxation (18 atoms, 48 k-points, spin-polarised, 7 steps): 25 s on 16 vCPUs (AMD EPYC).", "PBEsol+U single point with band energies, 2 runs (18 atoms, 180 k-points, spin-polarised): 32 s (bands at 34 k-points) and 43 s (bands at 90 k-points) on 16 vCPUs (AMD EPYC).", "PBEsol+U DFPT Γ-point phonons, permittivity and Born charges with their ground state (18 atoms, 60 k-points, further k-points of its own for the field's response, spin-polarised): 3.0 min on 16 vCPUs (Intel Xeon).", "Together these used 17 vCPU-hours."]}}